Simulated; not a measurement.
{"title": "Selective deposition: RuO₄ [ruthenium tetroxide] on a layer of the inhibitor butanal on bare Ru(0001)", "layer": {"each_molecule_binds_by": "butanal → C₄H₇O* + ½ H₂", "molecules_in_the_full_cell": 6, "molecules_per_nm2": 3.8, "note": "The layer is taken as given here, whether or not it would form and last at a process's temperature."}, "notation": "A star marks what is bound to the surface, and an inhibitor's group is written as its formula in square brackets.", "series": [{"series": "Selective deposition: RuO₄ [ruthenium tetroxide] on a layer of butanal on each surface", "what_changes": "the surface"}, {"series": "Selective deposition: each precursor on a layer of butanal on bare Ru(0001)", "what_changes": "the precursor"}, {"series": "Selective deposition: RuO₄ [ruthenium tetroxide] on a layer of each inhibitor on bare Ru(0001)", "what_changes": "the inhibitor"}], "method": {"slab": "The slab was cut from the bulk crystal, with 4 atomic layers. The lowest 2 are held at the bulk's places. Its pattern was then repeated in a wider cell. Learned potentials proposed the layer's packing. For this record DFT relaxed all but the 50 held atoms of the slab's 172 (Ru₁₀₀C₂₄H₄₂O₆), in a periodic cell of 13.49 by 13.49 Å at 120° (1.57 nm²) that is 25 Å high. Those atoms and that height are the full layer's.", "dft": "Plane-wave PAW DFT, with a cutoff of 540 eV (around which the plane waves fade out), a 2×2 mesh of k-points shifted from Γ by 0.5 and 0.5 of a step, Gaussian smearing of 0.2 eV and a dipole correction. Each gas is one molecule in a box, at the same cutoff. Structures were converged on r²SCAN+rVV10's own forces, to 0.05 eV/Å, or at worst 0.1, unless a doubt says otherwise, by our optimiser, in which a learned potential only chooses the next point. Each energy is then a single point with a search for lower electronic states, magnetic ones included. The values in optB88-vdW and rev-vdW-DF2 are such single points on r²SCAN+rVV10's structures, and not those methods' own minima or saddles.", "search": "The structures were proposed by the potential PET-MAD (PET-MAD-S 1.6, learned from r²SCAN without spin), with D3(BJ) added. For binding, the whole precursor was dropped on the layer from up to 32 starts, and the lowest were briefly annealed with the layer. A reaction's own start counts as bound too, unless the potential's way in to it has a hump that would hinder it. A lower start behind such a hump is noted, or listed as a reaction if it binds by over 1.8 eV. Each search's energies count from the lowest, in DFT, of a few forms of the layer alone, among them any lower one that it had itself made. These reactions were searched, unless a note says otherwise: the sort that is fastest on the clean face and up to two others, at the roomiest places that the layer leaves, and the likeliest of a few sorts of attack on the inhibitor. For each, the precursor was lowered into the layer from up to 32 starts, held with its bonds half made, and annealed. The lowest structures were climbed to saddles, or scanned along those bonds. Where the top was low, the precursor was also drawn back out by stages, to look for a higher point on its way in. DFT then converged the best path's top and its products, but didn't follow the path between them. A saddle has a negative curvature in DFT along the reacting bonds, and may have soft unstable motions besides. Where none was reached, the top is a structure that springs held, without the springs' energy, which can lie above or below the true saddle. Where the way in has a top too, the values are for the one whose free energy at 500 K is estimated to be higher, and each rate takes whichever is higher by its own method and temperature. A second learned potential also annealed some of the best structures, and its structure is used where DFT found that clearly lower. A lower pose or path, or another reaction altogether, may exist.", "warnings": "The optimiser's points go through the program's interface for dynamics, which can warn of a trajectory's energy whenever the search jumps to an unrelated structure. A real change of electronic state at a given structure shows against its single point, and is then listed as a doubt.", "states": "All of these are r²SCAN+rVV10's, unless a key names another method. An atom's number is its place in the cell, and a bonded neighbour is any atom within about 1.3 times the sum of the covalent radii, which at a saddle can be a mere contact. Energies count from the surface before the step, with any arriving gas far away. Atoms' moments are Hirshfeld's. The dipole is the whole cell's, and is positive where its positive end is on top. The room above a site is the mean distance to the inhibitors' nearest heavy atom from points 1.5, 3 and 4.5 Å above it, each counted up to 6 Å. Positions are those of the precursor and the atoms that hold it, with the vacuum along +z.", "rates": "Rates are by transition-state theory, from each named method's energies on r²SCAN+rVV10's structures, with a value for each temperature. The spread is the range of the methods' logarithms. rev-vdW-DF2 and optB88-vdW are close kin, so their agreement shows little. Gases are ideal, with their translation, rigid rotation, symmetry number and spin. Vibrations from the clean face are r²SCAN+rVV10's harmonic ones for the same sort of state without the inhibitor, so they leave out any entropy that crowding takes. Estimated vibrations come from a rule of ours, which turns a gas's rigid motions into soft vibrations and is fitted to calculated ones, so their prefactors are only typical ones. On 919 calculated states, most of them outside that fit, it misses the free energy's thermal part by 12% on average (about 13-fold in a rate at 280 °C), and by far more with bulky ligands, so it's shifted to match a like calculated state where there is one. Every site is taken to cover 0.2 nm², to match the calculated one, to ignore its neighbours and to trap each molecule that strikes it while it's empty. Desorption follows from that by detailed balance. “At once” marks a constant over kT/h, about 10¹³ s⁻¹, where this theory fails and no spread is given. A reaction's rate is how fast an unreacted site is converted for good, if that were its only reaction. A product can fall back until its by-product leaves, or until a further step uses it up, which is assumed to take a second. Only the time that a site spends unreacted is counted, unless a reaction's note says otherwise, so a rate can exceed that step's. A reaction with no barrier, whose product lies below the bound molecule, is taken straight from the gas, with no wait as that molecule, so its rate is an upper limit. The rate includes the wait for a molecule, so it can't exceed the collisions, and methods that all reach that limit may still differ on the barrier. Tunnelling, other conformers and a weakly bound molecule's free gliding are left out, so the spread isn't the whole error. These are single steps on an ideal face, and not rates of growth. An unbonded top on the way in has a loose molecule's estimate, plus 0.14 eV at 500 K, which is the mean excess of six such tops' own vibrations on oxides."}, "known_errors": ["This method's transition states missed our check against measurements: r²SCAN+rVV10 put 18 of 19, mostly of small molecules on silicon and metals, lower against the gas than experiments do, and was off by 0.38 eV on average (76% of their mean size, or 3.7 decades in a rate at 250 °C), and rev-vdW-DF2 by 0.30 eV (59%). A second check judged r²SCAN+rVV10's mean errors by pass marks that we fixed beforehand. Its measurements are mostly of small molecules, and its desorptions mostly of weakly bound ones, near 200 K. The 55 free-energy barriers to desorption from metals were 22% off, mostly too high, which passes, but is no better than guessing one value for all (rev-vdW-DF2 was 30% off, mostly too low, and misses). Without Au and Ag r²SCAN+rVV10's error is 32%, which would miss. The 31 on bare oxides and graphite were 18% off, which passes (rev-vdW-DF2 was 29% off, and misses). The 20 prefactors of desorption were 1.5 decades off, mostly too high, which only just passes, but is no better than guessing one value for all. The 16 free-energy barriers to a first reaction on metals were 26% off, mostly too low, which misses (rev-vdW-DF2 was 26% off, mostly too low, and misses). The 14 free-energy barriers to a layer's decomposition on metals were 51% off, mostly too high, which misses, and is no better than guessing one value for all (rev-vdW-DF2 was 50% off, and misses). The worst was four times too high, in a perfect layer that left its fragments no free site, and 3 more layers gave no value. The 10 chances that a precursor reacts at a collision were 4.2 decades off, too high in 8, which misses, and is no better than guessing one value for all (rev-vdW-DF2 was 4.0 decades off, too high in 8, and misses). About half of those references are our estimates from the dose that saturates a face, whereas the calculation is for its best site. The 12 chances that H₂ or CH₄ reacts at a collision with a metal were 1.6 decades off, too high in 12, which passes (rev-vdW-DF2 was 1.0 decades off, too high in 10, and passes). The 43 full layers' densities were 27% off, which misses. On metals the outcome was right for 42 of 43 molecules that react on heating, and 18 of 27 that leave whole, which misses. Another 5 of its slowest cases hadn't ended. No rate was checked for a precursor of Mo, Ru or Hf, on a native oxide, or for any precursor on a layer.", "The layer is one packing in a small periodic cell, on an ideal slab, and a missing molecule repeats in every cell. A real layer has a range of gaps, and boundaries and dirt, and can spread aside to make room. A co-reactant can also change it, as by hydrolysing a silane's remaining ligands. So these numbers don't say whether a real film grows. No barrier in a layer has been checked against a measurement.", "Forty cases on layers were searched again, from another seed and with twice the effort. In r²SCAN+rVV10, 76 bound states moved by 0.06 eV on average (5% of the binding), and three were lower by 0.2 to 0.9 eV. 126 reactions' tops moved by 0.15 eV (13% of their mean distance from the gas's level): 12 were lower by 0.2 to 1.3 eV, and 14 higher by 0.2 to 1.0. So the fastest rate at 250 °C moved over a hundredfold on 17 of 75 faces. Both searches share their potentials and their rules for sites, and can miss the same path.", "Outside the rates, energies are electronic ones, extrapolated to no smearing, with no zero-point, thermal or entropy terms and no spin–orbit coupling. They hold for this slab and coverage, and the slab's size wasn't varied for this case.", "These are calculated steps on ideal slabs, and no forecast of whether or where a film grows, even where the methods agree. A rule that we built on such steps called 22 of 50 published cases of selective deposition rightly (44%), where always saying “no selectivity” gets 25."], "on_the_full_layer": {"the_layer_alone": {"room_above_the_roomiest_site_Å": 2.1, "work_function_eV": 3.73, "dipole_e_Å": 1.19}, "binding": {"doubts": ["Some of these results are doubtful; see the notes after them."], "value": {"quantity": "adsorption energy of the whole precursor, which is negative where it binds", "eV": {"r²SCAN+rVV10": -1.1, "optB88-vdW": -1.09, "rev-vdW-DF2": -0.91}, "agreement": "The slab's 3 methods with dispersion agree on the sign, and span 0.19 eV, or 17% of r²SCAN+rVV10's value."}, "held_by": "the charge that it has traded with the surface, with no bond or hydrogen bond, going by distances", "shortest_distances_Å": {"its O to an inhibitor's H": 2.32}, "height_of_its_Ru_above_the_undisturbed_layer's_highest_heavy_atom_Å": 0.8, "bader_charge_of_the_bound_molecule_e": -0.55, "notes_on_the_results": {"doubts": ["The whole precursor binds more strongly once it has entered between the inhibitors, which is listed as a reaction.", "The bound precursor is partly or wholly an ion, with no bond to the face or the layer. Such ions repel, so this binding holds only for about one to a cell, and doesn't show that they would fill the sites. No hybrid checked that transfer of charge, which semilocal functionals tend to overstate."]}}, "reactions": [{"sort": "scission of its Ru–O bond", "equation": "RuO₄ → RuO₃* + O*"}, {"sort": "an attack at a C–H bond of the inhibitor's, whose carbon is bonded to C, O and Ru", "equation": "[C₄H₆O]H* + RuO₄ → [C₄H₆O]ORuO₂(OH)*", "outcome": "DFT converged a saddle, which in the learned potential leads from the whole precursor to the products. On the way in between the inhibitors, the potential found no hump that lay above both its own top of the reaction and a level 1.1 eV under the gas.", "doubts": ["Some of these results are doubtful; see the notes after them."], "values": [{"quantity": "energy of the saddle, from the layer and the gas apart", "eV": {"r²SCAN+rVV10": -0.62, "optB88-vdW": -0.54, "rev-vdW-DF2": -0.36}, "agreement": "The slab's 3 methods with dispersion agree on the sign, and span 0.26 eV, or 42% of r²SCAN+rVV10's value."}, {"quantity": "barrier, from the bound precursor to the saddle", "eV": {"r²SCAN+rVV10": 0.48, "optB88-vdW": 0.55, "rev-vdW-DF2": 0.55}, "agreement": "The slab's 3 methods with dispersion span 0.07 eV, or 15% of r²SCAN+rVV10's value."}, {"quantity": "reaction energy with all the products on the surface, from the layer and the gas apart", "eV": {"r²SCAN+rVV10": -2.44, "optB88-vdW": -2.12, "rev-vdW-DF2": -1.94}, "agreement": "The slab's 3 methods with dispersion agree on the sign, and span 0.50 eV, or 20% of r²SCAN+rVV10's value."}], "states": [{"state": "the reaction's top", "energy_eV": -0.62, "lengths_Å": {"H124–O174": 2.18, "C116–O175": 1.82, "C116–H124": 1.1}, "height_of_its_Ru_above_the_undisturbed_layer's_highest_heavy_atom_Å": 0.8, "bonded_neighbours_Å": {"C116": "H124 1.10, O117 1.34, C115 1.47", "H124": "C116 1.10", "O174": "Ru173 1.73", "O175": "Ru173 1.78"}, "bader_charges_e": {"C116": 0.8, "H124": 0.1, "O174": -0.74, "O175": -0.79}, "moments_muB": {"cell": 0.85, "C116": 0.03, "H124": 0.0, "O174": 0.27, "O175": 0.03}, "work_function_eV": 4.87, "dipole_e_Å": 0.19}, {"state": "the products on the surface", "energy_eV": -2.44, "lengths_Å": {"H124–O174": 0.97, "C116–O175": 1.3, "C116–H124": 3.49}, "height_of_its_Ru_above_the_undisturbed_layer's_highest_heavy_atom_Å": 0.5, "bonded_neighbours_Å": {"C116": "O117 1.27, O175 1.30, C115 1.46", "H124": "O174 0.97", "O174": "H124 0.97, Ru173 1.89", "O175": "C116 1.30, Ru173 1.98"}, "bader_charges_e": {"C116": 1.53, "H124": 0.55, "O174": -0.99, "O175": -1.14}, "moments_muB": {"cell": 0.66, "C116": 0.0, "H124": 0.0, "O174": -0.01, "O175": 0.0}, "work_function_eV": 4.85, "dipole_e_Å": 0.22}], "notes_on_the_results": {"doubts": ["The single point of the reaction's top lies 0.11 eV below the run that made its structure, so the two are probably in different electronic states."]}}, {"sort": "the whole precursor's entry between the inhibitors, to bind there", "equation": "RuO₄ → RuO₄*, between the inhibitors"}], "rates": {"celsius": [150, 250, 350], "gas_pressure_Pa": 10, "log10_collisions_with_a_site_per_second": [4.3, 4.3, 4.2], "the_whole_molecule": {"vibrations": "estimated", "entropy_of_adsorption_J_per_mol_K_at_250_C_and_1_bar": -141, "desorption": {"log10_prefactor_per_second_at_250_C": 15.4, "arrhenius_activation_energy_eV_at_250_C": {"r²SCAN+rVV10": 0.99, "rev-vdW-DF2": 0.8, "optB88-vdW": 0.98}, "log10_rate_constant_per_second": {"r²SCAN+rVV10": [3.6, 5.9, 7.4], "rev-vdW-DF2": [5.8, 7.7, 8.9], "optB88-vdW": [3.7, 6.0, 7.5], "spread": [2.2, 1.8, 1.5]}}, "log10_share_of_sites_taken_if_it_did_not_react": {"r²SCAN+rVV10": [-0.1, -1.6, -3.2], "rev-vdW-DF2": [-1.5, -3.4, -4.7], "optB88-vdW": [-0.1, -1.7, -3.3], "spread": [1.4, 1.8, 1.5]}}, "reactions": [{"equation": "RuO₄ → RuO₃* + O*"}, {"equation": "[C₄H₆O]H* + RuO₄ → [C₄H₆O]ORuO₂(OH)*, where the inhibitor's group is in square brackets", "vibrations": "estimated", "over_its_transition_state_from_the_bound_molecule": {"log10_prefactor_per_second_at_250_C": 10.9, "arrhenius_activation_energy_eV_at_250_C": {"r²SCAN+rVV10": 0.43, "rev-vdW-DF2": 0.5, "optB88-vdW": 0.5}, "log10_rate_constant_per_second": {"r²SCAN+rVV10": [5.7, 6.7, 7.4], "rev-vdW-DF2": [4.9, 6.0, 6.8], "optB88-vdW": [4.9, 6.0, 6.8], "spread": [0.8, 0.7, 0.6]}}, "log10_reverse_rate_constant_per_second": {"r²SCAN+rVV10": [-9.1, -5.0, -2.1], "rev-vdW-DF2": [-6.3, -2.7, -0.2], "optB88-vdW": [-6.3, -2.7, -0.2], "spread": [2.8, 2.3, 1.9]}, "log10_chance_that_a_colliding_molecule_reacts_before_it_leaves": {"r²SCAN+rVV10": [0.0, -0.1, -0.3], "rev-vdW-DF2": [-1.0, -1.7, -2.3], "optB88-vdW": [0.0, -0.3, -0.9], "spread": [1.0, 1.6, 2.0]}, "log10_rate_per_site_per_second_if_it_were_the_only_reaction": {"r²SCAN+rVV10": [4.3, 4.2, 3.9], "rev-vdW-DF2": [3.3, 2.6, 1.9], "optB88-vdW": [4.2, 4.0, 3.3], "spread": [1.0, 1.6, 2.0]}}, {"equation": "RuO₄ → RuO₄*, between the inhibitors"}]}}, "on_the_layer_with_one_molecule_missing": {"the_layer_alone": {"room_above_the_roomiest_site_Å": 3.1, "work_function_eV": 3.7, "dipole_e_Å": 1.22}, "binding": {"value": {"quantity": "adsorption energy of the whole precursor, which is negative where it binds", "eV": {"r²SCAN+rVV10": -4.34, "optB88-vdW": -3.85, "rev-vdW-DF2": -3.72}, "agreement": "The slab's 3 methods with dispersion agree on the sign, and span 0.62 eV, or 14% of r²SCAN+rVV10's value."}, "held_by": "bonding of its O to the face's Ru and bonding of its Ru to the face's Ru", "shortest_distances_Å": {"its O to the face's Ru": 1.91}, "height_of_its_Ru_above_the_undisturbed_layer's_highest_heavy_atom_Å": -1.6, "bader_charge_of_the_bound_molecule_e": -1.44, "notes": ["In optB88-vdW the atoms' moments differ much from r²SCAN+rVV10's in the bound precursor.", "In rev-vdW-DF2 the atoms' moments differ much from r²SCAN+rVV10's in the bound precursor."]}, "reactions": [{"sort": "scission of its Ru–O bond", "equation": "RuO₄ → RuO₃* + O*"}, {"sort": "the reaction of a pose as DFT relaxed it", "equation": "RuO₄ → its products* (Ru–O parted)", "outcome": "A pose that the learned potential had reached from the gas, with springs keeping the precursor whole, reacted as DFT relaxed it. No barrier before that pose was searched for.", "values": [{"quantity": "reaction energy with all the products on the surface, from the layer and the gas apart", "eV": {"r²SCAN+rVV10": -4.5, "optB88-vdW": -4.0, "rev-vdW-DF2": -3.86}, "agreement": "The slab's 3 methods with dispersion agree on the sign, and span 0.64 eV, or 14% of r²SCAN+rVV10's value."}], "states": [{"state": "the products on the surface", "energy_eV": -4.5, "height_of_its_Ru_above_the_undisturbed_layer's_highest_heavy_atom_Å": -2.0, "bonded_neighbours_Å": {"Ru161": "O165 1.68, O164 1.82, O163 1.82, Ru83 2.58, Ru78 2.94, Ru82 2.96"}, "bader_charges_e": {"Ru161": 1.51}, "work_function_eV": 4.2, "dipole_e_Å": 0.78}], "positions_Å": {"the products on the surface": "Ru78 6.72 0.73 12.35; Ru82 8.14 3.13 12.33; Ru83 5.40 3.11 12.47; Ru87 6.70 5.45 12.31; Ru88 4.09 5.45 12.30; Ru161 6.50 2.46 14.71; O162 5.38 4.74 13.65; O163 6.66 0.69 14.32; O164 8.06 3.29 14.28; O165 5.54 3.01 15.98"}}], "not_searched": ["No further reaction was searched, since in the learned potential the precursor reacts freely with the face itself."], "note_on_the_rates": "The bound precursor hardly leaves at these temperatures, so its metal is taken up however slowly it then reacts.", "rates": {"celsius": [150, 250, 350], "gas_pressure_Pa": 10, "log10_collisions_with_a_site_per_second": [4.3, 4.3, 4.2], "the_whole_molecule": {"vibrations": "estimated", "entropy_of_adsorption_J_per_mol_K_at_250_C_and_1_bar": -185, "desorption": {"log10_prefactor_per_second_at_250_C": 17.7, "arrhenius_activation_energy_eV_at_250_C": {"r²SCAN+rVV10": 4.32, "rev-vdW-DF2": 3.7, "optB88-vdW": 3.83}, "log10_rate_constant_per_second": {"r²SCAN+rVV10": [-33.7, -23.9, -17.2], "rev-vdW-DF2": [-26.4, -17.9, -12.2], "optB88-vdW": [-27.9, -19.2, -13.3], "spread": [7.3, 6.0, 5.0]}}, "log10_share_of_sites_taken_if_it_did_not_react": {"r²SCAN+rVV10": [0.0, 0.0, 0.0], "rev-vdW-DF2": [0.0, 0.0, 0.0], "optB88-vdW": [0.0, 0.0, 0.0], "spread": [0.0, 0.0, 0.0]}}, "reactions": [{"equation": "RuO₄ → RuO₃* + O*"}, {"equation": "RuO₄ → its products* (Ru–O parted)", "note": "No barrier was found on the path to its product, so its rate is an upper limit.", "vibrations": "estimated", "log10_chance_that_a_colliding_molecule_reacts_before_it_leaves": {"r²SCAN+rVV10": [0.0, 0.0, 0.0], "rev-vdW-DF2": [0.0, 0.0, 0.0], "optB88-vdW": [0.0, 0.0, 0.0], "spread": [0.0, 0.0, 0.0]}, "log10_rate_per_site_per_second_if_it_were_the_only_reaction": {"r²SCAN+rVV10": [4.3, 4.3, 4.2], "rev-vdW-DF2": [4.3, 4.3, 4.2], "optB88-vdW": [4.3, 4.3, 4.2], "spread": [0.0, 0.0, 0.0]}}]}}, "run_times": ["annealing of the layer with the learned potential PET-MAD and D3(BJ), 2 runs (160 to 172 atoms): 555 to 1,601 s each on 16 vCPUs (AMD EPYC).", "search for the precursor's poses on the layer with the learned potential PET-MAD and D3(BJ), 2 runs (165 to 177 atoms): 681 to 739 s each on 16 vCPUs (AMD EPYC).", "search for the precursor's reaction in the layer with the learned potential PET-MAD and D3(BJ), 3 runs (165 to 177 atoms): 1,846 to 4,283 s each on 16 vCPUs (AMD EPYC).", "r²SCAN+rVV10 relaxation of a molecule in the DFT code, with the learned potential PET-MAD choosing the steps (5 atoms): 27 s on 8 vCPUs (AMD EPYC).", "r²SCAN+rVV10 single point of a molecule in the DFT code, with a search for lower electronic states (5 atoms): 35 s on 8 vCPUs (AMD EPYC).", "r²SCAN+rVV10 relaxation, with the learned potential PET-MAD choosing the steps, 14 runs (160 to 177 atoms): 86 to 4,382 s each on 16 vCPUs (AMD EPYC, Intel Xeon).", "anneals by molecular dynamics, and relaxations with a learned potential, and not DFT, 6 runs (165 to 177 atoms): 76 to 207 s each on one shared H100.", "r²SCAN+rVV10 single point, with a search for lower electronic states, 13 runs (160 to 177 atoms): 1,574 to 9,882 s each on 16 vCPUs (AMD EPYC, Intel Xeon).", "r²SCAN+rVV10 held relaxation, with the learned potential PET-MAD choosing the steps (177 atoms): 327 s on 16 vCPUs (AMD EPYC).", "r²SCAN+rVV10 search for a saddle in the DFT code, with the learned potential PET-MAD choosing the steps, 6 runs (165 to 177 atoms): 628 to 3,442 s each on 16 vCPUs (AMD EPYC, Intel Xeon).", "r²SCAN+rVV10 search for a saddle in the DFT code, with the learned potential PET-MAD choosing the steps, 2 runs (165 to 177 atoms): 958 to 8,674 s each on 32 vCPUs (AMD EPYC, Intel Xeon).", "r²SCAN+rVV10 single point, with a search for lower electronic states, 3 runs (165 to 177 atoms): 827 to 2,193 s each on 32 vCPUs (AMD EPYC, Intel Xeon).", "r²SCAN+rVV10 relaxation, with the learned potential PET-MAD choosing the steps (177 atoms): 2,064 s on 32 vCPUs (Intel Xeon).", "rev-vdW-DF2 single point, with a search for lower electronic states, 6 runs (160 to 177 atoms): 603 to 2,652 s each on 16 vCPUs (AMD EPYC, Intel Xeon).", "optB88-vdW single point, with a search for lower electronic states, 6 runs (160 to 177 atoms): 730 to 3,518 s each on 16 vCPUs (AMD EPYC, Intel Xeon).", "rev-vdW-DF2 single point of a molecule in the DFT code, with a search for lower electronic states (5 atoms): 14 s on 8 vCPUs (AMD EPYC).", "optB88-vdW single point of a molecule in the DFT code, with a search for lower electronic states (5 atoms): 13 s on 8 vCPUs (AMD EPYC).", "rev-vdW-DF2 single point, with a search for lower electronic states, 7 runs (165 to 177 atoms): 408 to 1,843 s each on 32 vCPUs (AMD EPYC, Intel Xeon).", "optB88-vdW single point, with a search for lower electronic states, 7 runs (165 to 177 atoms): 434 to 1,616 s each on 32 vCPUs (Intel Xeon)."]}